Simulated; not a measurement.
{"formula": "Ba2YInSe5", "space_group": "Cmc2_1", "property": "the gap in a hybrid made for molecules, with unscreened exchange at long range", "method": {"name": "a long-range corrected hybrid, starting from the crystal as relaxed in r²SCAN+rVV10", "program": "dft", "settings": {"hybrid": "LC-wPBE"}, "run_in": "LC-ωPBE", "as_run": ["The DFT code calculated the crystal as relaxed in r²SCAN+rVV10, with no atom moved, in LC-ωPBE, which has no exact exchange at short range and 100% at long range, on PBE."], "in_general": "CAM-B3LYP (Yanai et al., 2004) and LC-ωPBE (Vydrov and Scuseria, 2006) lack a crystal's screening. Spin–orbit coupling and zero-point motion are left out. Allowing for those, in our tests CAM-B3LYP's gaps were 1 to 3 eV too wide in semiconductors and main-group oxides, and LC-ωPBE's 4 to 5, reaching 5 and 7 with partly filled d shells. CAM-B3LYP was within about 1 eV in alkali halides and alkaline-earth fluorides. The DFT code gives the levels and the moments. Our own scripts find the band edges, taking levels between the k-mesh's points from a like hybrid of shorter range."}, "notes": ["The DFT code calculated the crystal as relaxed in r²SCAN+rVV10, with no atom moved, in LC-ωPBE, which has no exact exchange at short range and 100% at long range, on PBE."], "values": {"band_gap_by_LC-ωPBE_in_eV": 6.62}, "structure": {"cell": {"a": 4.27, "b": 18.811, "c": 13.322}, "sites": [["Ba", "4a", 0, 0.1172, 0], ["Ba", "4a", 0, 0.1325, 0.3679], ["Y", "4a", 0, 0.2107, 0.6639], ["In", "4a", 0, 0.4482, 0.2449], ["Se", "4a", 0, 0.05, 0.6314], ["Se", "4a", 0, 0.291, 0.0238], ["Se", "4a", 0, 0.3129, 0.3127], ["Se", "4a", 0, 0.3568, 0.6813], ["Se", "4a", 0, 0.4948, 0.9163]], "relaxed_in": "r²SCAN+rVV10", "starting_structure": "a measured one from the Crystallography Open Database"}, "notes_on_the_results": {"notes": ["Band gap (LC-ωPBE): 6.62 eV, direct, at Γ. r²SCAN+rVV10's own gap is 1.58 eV, and direct."]}, "run_times": {"this_calculation": ["LC-ωPBE single point (18 atoms, 20 k-points): 82 s on 32 vCPUs (AMD EPYC).", "The DFT code, double-range-separated hybrid single point with band energies (18 atoms, 20 k-points, bands at 2 k-points): 1.7 min on 32 vCPUs (AMD EPYC).", "Together these used 98 vCPU-minutes."]}}